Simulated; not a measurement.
{"formula": "La2FeGa6", "space_group": "Fm-3m", "property": "orbital make-up of the electronic states", "method": {"name": "r²SCAN, with Löwdin's projections of the states", "program": "our DFT code", "known_error": "In our tests on 61 crystals, our DFT code and VASP agreed within 0.05 eV on a centre and 1 point on a share nine times in ten, but another choice of orbitals often changes a share by 10 to 60% of itself, and typically moves a centre by 0.1 eV, or by 0.3 for an early metal's d and 0.7 for a metal's p."}, "notes": ["Our DFT code projects the states on free atoms' orbitals, made orthogonal by Löwdin's method, and our own script averages over energy, so counts and shares are approximate.", "A shell's centre is the mean energy of the middle 80% of its filled states, over all its element's atoms, and its marks are the means around their 10% and 90% points. Its count includes its share of the bonds, so a formally empty shell has one too.", "Energies are from the Fermi level, and states are counted down to −12 eV, or −17 for La 5d, Ga 4s and Ga 4p. A shell may have gaps between its marks, so its centre is a mean and needn't be a level. Weight in a distant band can pull a mark far out, and the centre too.", "Densities of states are of both spins, and are converged to about 5%, except beside narrow peaks and in dips. Those at the Fermi level are averaged over about 0.1 eV, so beside a steep edge they take in its tail.", "The rest of the states lies in shells that aren't named, such as most elements' outer s, or in no orbital, as between the atoms. Most metals' empty p shells aren't projected on, so their neighbours' counts and shares take in part of that weight.", "The d shell of La is wide enough to take in part of the neighbours' states, so its weight in the filled states and at the Fermi level can be too high.", "The f shell of La is empty in the free atom, so its count is mixed in from other states, and its weight in the filled states and at the Fermi level depends much on the projection.", "The remaining notes are on the crystal's structure and ground state.", "r²SCAN puts the magnetic metals Cr, Fe and Co too low in energy beside many of their compounds, so one that has been made can seem unstable, most of all where that element is among its competing phases.", "r²SCAN can give a metal moments that are too large, or that the real one lacks, and can choose the wrong order."], "values": {"filled_shells": {"La 5d": {"electrons_per_atom": 2.4, "centre_eV": -2.63, "lower_mark_eV": -6.7, "upper_mark_eV": -0.6}, "La 4f": {"electrons_per_atom": 0.2, "centre_eV": -1.61, "lower_mark_eV": -5.0, "upper_mark_eV": -0.2}, "Fe 3d": {"electrons_per_atom": 6.6, "centre_eV": -3.05, "lower_mark_eV": -4.2, "upper_mark_eV": -1.0}, "Ga 4s": {"electrons_per_atom": 1.1, "centre_eV": -6.2, "lower_mark_eV": -9.4, "upper_mark_eV": -3.0}, "Ga 4p": {"electrons_per_atom": 2.0, "centre_eV": -2.95, "lower_mark_eV": -7.6, "upper_mark_eV": -0.9}}, "states_at_the_fermi_level_per_eV_per_atom": 0.32, "mean_states_per_eV_per_atom_in_ranges_from_the_fermi_level": {"−1.5 to 0 eV": 0.48, "−0.3 to 0 eV": 0.31, "0 to 0.3 eV": 0.47, "0 to 1.5 eV": 0.54}, "shares_at_the_fermi_level_percent": {"Ga 4p": 35, "Fe 3d": 26, "La 5d": 22, "Ga 4s": 7, "La 4f": 6, "the rest": 4}, "states_at_the_fermi_level_per_eV_per_atom_of_its_element": {"La 5d": 0.31, "La 4f": 0.093, "Fe 3d": 0.76, "Ga 4s": 0.035, "Ga 4p": 0.17}}, "structure": {"cell": {"a": 8.969}, "sites": [["La", "8c", 0.25, 0.25, 0.25], ["Fe", "4a", 0, 0, 0], ["Ga", "24e", 0.2836, 0, 0]], "relaxed_in": "r²SCAN", "starting_structure": "a guess, made by putting other elements into a known structure and scaling its cell"}, "ground_state": {"method": "r²SCAN", "program": "our DFT code", "energy_above_hull_meV_per_atom": 59, "magnetic_order": "ferromagnetic"}, "notes_on_the_results": {"notes": ["Within 1.5 eV of the Fermi level the density of states, per eV and atom and averaged over about 0.1 eV, is highest (1.15) at the lower end of that range. Within 1.5 eV of the Fermi level it is lowest (0.30) at −0.10 eV."]}, "run_times": {"this_property": ["Our DFT code, r²SCAN single point with density of states, 2 runs (9 atoms, 13×13×13 k-mesh for the density of states, spin-polarised): 25 s (7×7×7 k-mesh) and 26 s (11×11×11 k-mesh) on 16 vCPUs (AMD EPYC)."]}}